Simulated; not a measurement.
{"formula": "CsB5O8", "space_group": "Pnma", "property": "spin–orbit splittings at the band edges", "method": {"name": "r²SCAN with spin–orbit coupling", "program": "dft", "known_error": "In our tests on 11 semiconductors with no atom heavier than tellurium, r²SCAN's split-off energies were typically 5% under the measured ones (in Carrier and Wei, arXiv:cond-mat/0403409), while its gaps are usually too narrow, and its spin splittings have had only one test against measurement (Sakano et al., arXiv:1205.3005)."}, "notes": ["The bands, and so the gap, were made self-consistent with spin–orbit coupling, with no atom moved.", "The crystal has an inversion, which with time reversal keeps every level twofold, so no band's spins are split.", "Coordinates of k are in the reciprocal axes of the conventional cell.", "The remaining notes are on the crystal's structure and ground state.", "A real form can lie above another if it is made at high pressure or temperature. DFT can also misrank two forms, as r²SCAN puts rutile above anatase, and hcp Co above bcc.", "The gap in r²SCAN is typically 20 to 30% too narrow, by our tests."], "structure": {"cell": {"a": 7.957, "b": 9.616, "c": 8.368}, "sites": [["Cs", "4c", 0.0445, 0.25, 0.2113], ["B", "4c", 0.4125, 0.25, 0.8846], ["B", "8d", 0.229, 0.1373, 0.6511], ["B", "8d", 0.2485, 0.529, 0.4157], ["O", "4c", 0.0988, 0.25, 0.6171], ["O", "4c", 0.3488, 0.25, 0.7154], ["O", "8d", 0.1402, 0.6272, 0.4702], ["O", "8d", 0.1824, 0.0364, 0.7657], ["O", "8d", 0.206, 0.5836, 0.0048]], "relaxed_in": "r²SCAN", "starting_structure": "a calculated one from the Materials Project"}, "values": {"r²SCAN_gap_without_the_coupling_eV": 6.76, "r²SCAN_gap_with_the_coupling_eV": 6.76, "valence_top_at": "near k = (0.08, 0.17, 0)", "conduction_bottom_at": "Γ", "valence_spin_splitting_meV": 0, "valence_spin_splitting_coefficient_α_eV_Å": 0, "conduction_spin_splitting_meV": 0, "conduction_spin_splitting_coefficient_α_eV_Å": 0}, "ground_state": {"method": "r²SCAN", "program": "dft", "energy_above_hull_meV_per_atom": 6, "magnetic_order": "none"}, "notes_on_the_results": {"notes": ["Without the coupling, neither edge is a threefold level that lies clear of the other bands, so no split-off energy is given.", "The remaining notes are on the crystal's structure and ground state.", "The crystal lies 6 meV per atom above another structure of this formula, one from the Materials Project in space group Pbca."]}, "run_times": {"this_property": ["r²SCAN+SOC single point with band energies (56 atoms, 3×3×3 k-mesh, with a search for the band edges over many further k-points): 33 s on 16 vCPUs (AMD EPYC)."]}}